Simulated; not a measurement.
{"formula": "InAs", "space_group": "F-43m", "property": "the optical frequencies, with the atoms that move in each", "method": {"name": "lattice dynamics at Γ, starting from the crystal as relaxed in revTPSS", "program": "VASP 6.6.1", "run_in": "revTPSS", "as_run": ["VASP calculated the vibrations at Γ from displacements in revTPSS, for the relaxed crystal."], "in_general": "The harmonic frequencies at the zone centre of the primitive cell are calculated in the ground state's own method and magnetic order, for a metal or an insulator. They leave out the longitudinal shift, anharmonicity and the rest of the zone, so they can't show that a crystal is stable. Against 15 or more crystals' measurements, r²SCAN's and HSE06's highest frequency was typically 2 or 3% off, more if soft. Our DFT code gives the force constants, or VASP the forces on displaced atoms, from which our own scripts take them. The scripts impose the crystal's symmetry and the acoustic sum rule, and find the modes."}, "notes": ["VASP calculated the vibrations at Γ from displacements in revTPSS, for the relaxed crystal."], "structure": {"cell": {"a": 6.107}, "sites": [["In", "4a", 0, 0, 0], ["As", "4c", 0.25, 0.25, 0.25]], "relaxed_in": "revTPSS", "starting_structure": "a measured one from the Crystallography Open Database"}, "values": {"lowest_optical_vibration_at_Γ_in_cm⁻¹": 204, "highest_vibration_at_Γ_without_the_longitudinal_shift_in_cm⁻¹": 204}, "notes_on_the_results": {"notes": ["Optical vibrations at Γ in cm⁻¹: 204 (×3). Its kinetic energy is 61% As and 39% In.", "Each element's frequency in cm⁻¹, if one of its atoms moved in every primitive cell, all in step, with the other atoms held, as a root mean square over sites and directions: In 128 and As 159. The root mean square of all the frequencies at Γ, with the three acoustic ones as zero, is 144 cm⁻¹."]}, "run_times": {"this_calculation": ["VASP, revTPSS forces in one displaced cell for Γ phonons, 4 runs (2 atoms, 15×15×15 k-mesh): 2.3 to 3.3 min each on 16 vCPUs, summing to 11 min."]}}